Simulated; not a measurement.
{"formula": "MgPtTe", "space_group": "F-43m", "property": "relaxed structure and formation energy", "method": {"name": "r²SCAN", "program": "our DFT code", "known_error": "On compounds other than oxides and halides in our tests, it missed measured formation enthalpies by 0.06 eV per atom and volumes by 1.6% on average. Its competing phases and elements may have used any of our builds. Put on one zero, their energies agreed within 0.13 meV per atom in nine of ten, but about one magnetic run in fifty ended in another state."}, "notes": ["A learned potential took the relaxation's first steps, and DFT finished it. No distortion of lower symmetry was looked for, except any that an order of spins or orbitals brings, so the crystal may be unstable against one.", "The values with spin–orbit coupling rest on a further run, with no atom moved. All the others leave it out. In our tests on six compounds, our DFT code and VASP differed by 0.01 eV per atom on average in the coupling's effect on the formation energy.", "The hull is built from a list of measured and predicted phases of these elements, in the same method. Most of those were relaxed by a learned potential and then loosely by DFT, which in a few left the potential's cell as it was.", "In our tests the cohesive energies of 22 transition metals missed by 0.4 eV per atom on average, and a compound carries its elements' errors in proportion.", "The states at the Fermi level are averaged over about 0.1 eV.", "The formation energy is relative to hcp Mg, fcc Pt and trigonal Te.", "Our list of phases has no other structure of this formula, so none was compared."], "structure": {"cell": {"a": 6.354}, "sites": [["Mg", "4a", 0, 0, 0], ["Pt", "4c", 0.25, 0.25, 0.25], ["Te", "4b", 0.5, 0.5, 0.5]], "relaxed_in": "r²SCAN", "before_relaxation": {"source": "a calculated one from the Open Quantum Materials Database", "space_group": "F-43m", "cell": {"a": 6.388}, "sites": [["Mg", "4a", 0, 0, 0], ["Pt", "4c", 0.25, 0.25, 0.25], ["Te", "4b", 0.5, 0.5, 0.5]]}}, "values": {"formation_energy_eV_per_atom": -0.727, "energy_above_hull_meV_per_atom": 78, "cohesive_energy_eV_per_atom": 3.95, "band_gap_eV": 0.0, "states_at_fermi_level_per_eV_per_atom": 0.13, "unenhanced_sommerfeld_coefficient_mJ_per_K2_per_mol_of_atoms": 0.32, "density_g_per_cm3": 8.98, "volume_Å3_per_atom": 21.38, "magnetic_order": "none", "formation_energy_with_spin_orbit_eV_per_atom": -0.696, "band_gap_with_spin_orbit_eV": 0.0, "states_at_fermi_level_with_spin_orbit_per_eV_per_atom": 0.12, "dimensions_of_bonding": 3, "is_polar": false, "nearest_neighbours_Å": {"Mg–Pt": 2.75, "Pt–Te": 2.75}, "neighbours": {"Mg": "4 Pt at 2.75 Å and 6 Te at 3.18 Å", "Pt": "4 Mg at 2.75 Å and 4 Te at 2.75 Å [PtTe₄ tetrahedron]", "Te": "4 Pt at 2.75 Å and 6 Mg at 3.18 Å"}, "lowest_mixture_of_other_formulas": [{"formula": "MgTe", "space_group": "P6_3mc", "share_of_atoms": 0.485, "formation_energy_eV_per_atom": -1.061, "structure_is_from": "the Materials Project"}, {"formula": "MgPt3", "space_group": "Pm-3m", "share_of_atoms": 0.364, "formation_energy_eV_per_atom": -0.625, "structure_is_from": "the Materials Project"}, {"formula": "Pt2Te3", "space_group": "R-3m", "share_of_atoms": 0.151, "formation_energy_eV_per_atom": -0.421, "structure_is_from": "the Materials Project"}], "energy_above_that_mixture_meV_per_atom": 78}, "notes_on_the_results": {"notes": ["Through its 6 Te, Mg shares faces with 4 Pt, edges with 12 Mg, and corners with 6 Mg (Mg–Te–Mg 180°) and 12 Pt. Through its 4 Te, Pt shares faces with 4 Mg, and corners with 12 Mg and 12 Pt (Pt–Te–Pt 109°).", "No lower state came from starting with parallel spins.", "Its electrons could fill whole bands, but these overlap the next by at least 0.74 eV."]}, "run_times": {"relaxation_and_ground_state": ["The learned potential PET-MAD, first guess at the structure, which DFT may not use (3 atoms): 15 s on 4 vCPUs (AMD EPYC).", "Our DFT code, r²SCAN single point, 4 runs (3 atoms): from 4 s (8×8×8 k-mesh, light settings) to 6 s (8×8×8 k-mesh, spin-polarised, light settings) on 4 vCPUs (AMD EPYC), summing to 21 s.", "Our DFT code, r²SCAN relaxation, 2 runs (3 atoms, 4 steps): 5 s (8×8×8 k-mesh) and 11 s (15×15×15 k-mesh) on 4 vCPUs (AMD EPYC).", "Our DFT code, r²SCAN single point with band energies (3 atoms, 9×9×9 k-mesh, bands at 132 k-points): 9 s on 4 vCPUs (AMD EPYC).", "Our DFT code, r²SCAN single point with density of states (3 atoms, 13×13×13 k-mesh): 10 s on 4 vCPUs (AMD EPYC).", "Our DFT code, r²SCAN+SOC single point with density of states (3 atoms, 13×13×13 k-mesh): 13 s on 16 vCPUs (AMD EPYC).", "Together these used 8.2 vCPU-minutes."]}}